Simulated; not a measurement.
{"formula": "Sn", "space_group": "I4/m", "property": "optical response and colour of a metal", "method": {"name": "r²SCAN", "program": "dft", "known_error": "In our tests on 21 metals, its reflectance near 633 nm missed the measured one by 4 percentage points in the median, but by 19 to 28 in copper, TiN and AuAl₂, and in an earlier test by 38 in VN."}, "notes": ["The spectrum is that of independent particles, without local fields or spin–orbit coupling. The free electrons' damping isn't calculated, but taken as 0.1 eV. The transitions between bands are smeared by 0.1 eV, and their lifetimes, which would smooth peaks and dips, are left out.", "A reflectance is a flat surface's at normal incidence, and the colour is that of its mirror reflection in daylight. They and ε are means over polarisations. The film is free-standing and has that mean ε, and the sunlight is AM1.5G. The sphere is far smaller than the wavelength, and a value for a range is a mean over photon energy.", "The lowest plasmon is taken as the first energy at which ε₁ rises through zero with an ε₂ under 2, or under 5 if that zero is sharp. The strongest peak of energy loss can lie far higher. Over 8 eV ε₁ often grazes zero, so the plasmon can be many eV wide, and another zero could have counted. Its energy hasn't been tested against measurement.", "The remaining notes are on the crystal's structure and ground state.", "r²SCAN puts grey tin, the reference for Sn, about 0.1 eV per atom too far below white tin, the metal (against the real difference in Mehl et al., arXiv:2010.07168). So a metal's formation energy can be about 0.1 eV too high for each Sn atom, as our fit to measured intermetallics also finds, with a wide scatter. That changes its energy above the hull only where elemental Sn is a competing phase."], "caution": "The crystal's structure or ground state is in some doubt; see the notes after the results.", "values": {"unscreened_plasma_energy_of_free_electrons_eV": 7.88, "least_unscreened_plasma_energy_over_polarisations_eV": 7.6, "polarisation_of_plasmon_and_onset": "none, as they are those of the mean ε", "lowest_plasmon_eV": 13.54, "interband_onset_eV": null, "reflectance_percent": {"450 nm": 84, "550 nm": 86, "633 nm": 87, "650 nm": 87}, "permittivity_at_633_nm": {"ε1": -38, "ε2": 20}, "interband_ε2": {"0.5 eV": 175, "0.75 eV": 104, "1 eV": 68, "1.25 eV": 62, "1.5 eV": 35, "2 eV": 18, "3 eV": 7.4, "5 eV": 2.5}, "plasmonic_quality_−ε1/ε2_at_633_nm": 1.9, "colour_CIELAB": {"L*": 94, "a*": 0, "b*": 2, "C*": 2}, "sunlight_absorbed_by_an_opaque_piece_percent": 13, "daylight_through_a_10_nm_film_percent": 14, "width_of_hyperbolic_range_eV": 0.0, "absorption_of_a_small_sphere_in_water_um2_per_um3": {"400 to 700 nm": 5.5, "700 to 1350 nm": 1.1}, "mean_interband_ε2_from_800_to_2500_nm": 81}, "structure": {"cell": {"a": 11.766, "c": 3.235}, "sites": [["Sn", "8h", 0.1169, 0.3702, 0], ["Sn", "8h", 0.3669, 0.6234, 0]], "relaxed_in": "r²SCAN", "starting_structure": "a calculated one from the Alexandria database"}, "ground_state": {"method": "r²SCAN", "program": "dft", "energy_above_hull_meV_per_atom": 183, "magnetic_order": "none"}, "notes_on_the_results": {"notes": ["The free electrons' plasma energy is 7.88 eV (8.0 across c and 7.6 along c). With the transitions between bands, the lowest plasmon lies at 13.54 eV, where the mean ε₁ rises through zero and ε₂, with the free electrons' part, is 0.17.", "Up to 8 eV, the mean ε₂ of the transitions between bands has a local peak of 3.1 at 5.3 eV. It is already over 1 at 0.3 eV, the lowest energy that is looked at, so no onset is given. A clear window, in which it stays under 1 just above the plasmon, is looked for only where the plasmon lies under 5 eV.", "At 633 nm, depending on the polarisation, it reflects 88% across c and 85% along c, a contrast of 3 points.", "The absorption of a small sphere of it in water has no strong, clear peak between 0.5 and 5 eV, but rises to 137 μm² per μm³ by 5 eV. The sphere's plasmon needs ε₁ near −3.5 and a small ε₂.", "The remaining notes are on the crystal's structure and ground state.", "Another structure of this formula, a measured one (COD 9008568) in space group Fd-3m, lies 183 meV per atom below the crystal."]}, "run_times": {"this_property": ["r²SCAN single point with independent-particle optics (8 atoms, 324 k-points, 162-point k-mesh for the optics, 122 bands, k·p interpolation between the k-points): 3.3 min on 4 vCPUs (Intel Xeon)."]}}